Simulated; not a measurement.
{"formula": "NiTcO2", "space_group": "C2/m", "property": "band gap", "method": {"name": "HSE06, without phonons or spin–orbit coupling", "program": "dft", "known_error": "In our tests HSE06 left no gap in two magnets that are measured to have one of about 1 eV or more."}, "notes": ["The calculation keeps the crystal's symmetry, so it could miss a gap that needs orbitals or charges to order, or atoms to pair.", "An atomic sphere holds only a third to three quarters of a 4d or 5d ion's spin.", "The remaining notes are on the crystal's structure and ground state.", "r²SCAN+U can choose the wrong magnetic order, or give one to a crystal that really has none."], "caution": "The crystal's structure or ground state is in some doubt; see the notes after the results.", "values": {"band_gap_eV": 0.0, "sizes_of_the_largest_moments_within_atomic_spheres_μB": {"Ni": 1.28, "Tc": 0.15}}, "structure": {"cell": {"a": 5.429, "b": 11.396, "c": 3.757, "beta": 130.21}, "sites": [["Ni", "4e", 0.25, 0.25, 0], ["Tc", "4i", 0.1742, 0, 0.3893], ["O", "4h", 0, 0.1368, 0.5], ["O", "4h", 0, 0.3833, 0.5]], "relaxed_in": "r²SCAN+U (U = 2.4 eV on Ni)", "starting_structure": "a calculated one from the Alexandria database"}, "ground_state": {"method": "r²SCAN+U", "program": "dft", "energy_above_hull_meV_per_atom": 208, "band_gap_eV": 0.0, "magnetic_order": "ferromagnetic"}, "notes_on_the_results": {"notes": ["It isn't counted as a half-metal in HSE06: the majority spin has a gap of 1.35 eV, but the Fermi level lies at or beyond its upper edge.", "The remaining notes are on the crystal's structure and ground state.", "The lowest calculated mixture of competing phases rests on the fitted energy of Ni, with which that metal's compounds are usually off by 0.1 eV for each of its atoms, and seldom by over 0.3. Alloys and other metal-rich compounds of Ni are left out in r²SCAN+U, and one of them might lower the mixture.", "The crystal comes out as a metal with its U, which suits insulators: a U favours moments, and an order of charges or orbitals that would open a gap can be missed."]}, "run_times": {"this_property": ["HSE06 single point with band energies, 2 runs (8 atoms, 189 k-points, bands at 12 k-points, spin-polarised): 54 to 56 s each on 16 vCPUs (Intel Xeon).", "PBEsol+U single point, 4 runs (8 atoms, 32 k-points, spin-polarised): 4 to 7 s each on 4 vCPUs (AMD EPYC), summing to 22 s.", "PBEsol+U search for the lowest filling of the orbitals (8 atoms, 32 k-points, spin-polarised, light settings): 55 s on 4 vCPUs (Intel Xeon).", "Together these used 34 vCPU-minutes."]}}